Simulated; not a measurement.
{"formula": "ScO2", "space_group": "C2/m", "property": "point defect", "of": {"defect": "N on O's site", "site": ["O", "4i", 0.4012, 0, 0.5452]}, "method": {"name": "r²SCAN supercell at one k-point, searched from several starting structures in PBEsol, corrected for its size, and set against HSE06's band edges", "program": "VASP 6.6.1, with our DFT code for the band edges and the permittivity, and pydefect 0.10.1 for the correction", "known_error": "Twenty-four acceptors' levels were 0.26 eV from measured ones on average, and mostly too deep; formation energies were 0.5 eV off for Schottky and Frenkel pairs, nearly all in halides, and a like calculation of neutral oxygen vacancies was 0.8 eV off."}, "notes": ["The remaining notes are on the crystal's structure and ground state.", "The gap in r²SCAN is typically 20 to 30% too narrow, by our tests."], "caution": "Some of these results are doubtful; see the notes after them.", "structure": {"cell": {"a": 6.569, "b": 3.368, "c": 5.746, "beta": 95.8}, "sites": [["Sc", "4i", 0.1784, 0, 0.2254], ["O", "4i", 0.1426, 0, 0.8536], ["O", "4i", 0.4012, 0, 0.5452]], "relaxed_in": "r²SCAN", "starting_structure": "a calculated one from the Open Quantum Materials Database"}, "values": {"host_band_gap_eV": 5.32, "stable_charges": [3, 1, 0, -1], "further_charges_may_be_stable": true, "transition_levels": [{"charges": "+3/+1", "above_valence_band_eV": 0.07, "below_conduction_band_eV": 5.25}, {"charges": "+1/0", "above_valence_band_eV": 1.98, "below_conduction_band_eV": 3.34}, {"charges": "0/-1", "above_valence_band_eV": 2.5, "below_conduction_band_eV": 2.81}], "formation_energy_with_fermi_level_at_valence_band_top_eV": {"+3": 2.09, "+1": 2.22, "0": 4.2, "-1": 6.7}, "formation_energy_with_fermi_level_in_mid_gap_eV": 4.04, "growth_for_these_energies": {"chemical_potentials_from_elements_at_0_K_eV": {"N": -1.03, "O": 0.0}, "in_equilibrium_with": ["the phases into which the crystal would decompose, in its place", "N₂ gas at 1000 K and 1 bar"]}, "unpaired_electrons": {"+3": 0, "+1": 2, "0": 1, "-1": 0}, "capture_of_a_carrier": {"charge_before": 0, "captures": "electron", "zero_phonon_line_eV": 2.81, "relaxation_energy_eV": 1.0, "mean_phonon_energy_meV": 85, "huang_rhys_factor": 11.7, "classical_barrier_to_nonradiative_capture_eV": 0.83, "emission_peak_if_radiative_eV": 1.82, "emission_width_at_300_K_eV": 0.71}}, "ground_state": {"method": "r²SCAN", "program": "our DFT code", "energy_above_hull_meV_per_atom": 77, "magnetic_order": "none"}, "notes_on_the_results": {"notes": ["Charges from +3 to −1 were calculated, in a supercell of 96 atoms whose images lie 10.7 Å apart. There, at one mean-value k-point, away from Γ, VASP relaxed 20 defect structures with PBEsol, and then, with r²SCAN, the best at each charge that the defect held. A relaxation stops, often at its first step in the second functional, once it is predicted to gain under 4 meV more in the first or 8 meV in the second, and that gain is counted. One that runs out of steps may have up to 50 meV left. The size correction (after Kumagai and Oba) uses a static permittivity of 12.0 to 13.6 by axis. Of two sites it is on the one that is lowest at a charge of −1, by 1.59 eV in PBEsol. Its other charges were started only there, and on another site its levels may differ.", "Aligned by the mean electrostatic potential, HSE06's valence-band top lies 0.81 eV below r²SCAN's, and its conduction-band bottom 0.56 eV above r²SCAN's, whose gap is 3.94 eV with the supercell's settings. Unless it is said below, a deep level stays put while those edges move, so its depth changes by that edge's shift.", "The level (+3/+1) is where those two charges cross, but the charge +2 may be stable between them, since its electron might trap itself in so polar a crystal, and no distortion that would trap it was calculated. The charge of +1 may not be stable at all, since the state at a charge of +2 may lie lower.", "At a charge of −1, it has 1 O at 1.45 Å, where O had 1 O at 1.45 Å. At a charge of 0, with one unpaired electron and 56% of the atoms' spin on one N, it has 1 O at 1.35 Å, where O had 1 O at 1.45 Å. At a charge of +1, with two unpaired electrons and 83% of the atoms' spin on one N and one O, it has 1 O at 1.26 Å, where O had 1 O at 1.45 Å. At a charge of +3, it has 1 O at 1.21 Å, where O had 1 O at 1.45 Å, and lies 0.3 Å off the site.", "By these energies the crystal can't form from O₂ at 1000 K and 1 bar (−1.10 eV for O), so, of the growths that its competing phases allow, the one that needs the least of that gas is taken, whether or not it is the best. These energies put the crystal 73 meV per atom above its competing phases of other formulas, so it is taken as level with them, which narrows the chemical potentials' range or fixes them.", "At a charge of 0 the defect can capture an electron from the conduction-band bottom, which frees 2.81 eV. The atoms then move, by 1.7 amu^½ Å in mass-weighted distance, and give 1.00 eV to phonons, so the emission peaks at 1.82 eV. Of that relaxation, 0.29 eV is the correction for the cell's size, mostly for the ions' polarisation beyond it. The motion and its forces are only those within the cell. By the forces that set off that motion, the phonons' mean energy is 85 meV, and so the Huang–Rhys factor is 12. That makes the band 0.68 eV wide at half its height in the cold, and 0.71 eV at 300 K. The two states' parabolas cross 0.83 eV up, which is the classical barrier to capture without light. Any error in HSE06's gap passes into these energies. Stiff modes rule the phonons' mean energy, so the Huang–Rhys factor is a lower bound. The electron is taken from its band's edge, though by this method it first traps itself in this crystal, by 2.11 eV, which would lower the zero-phonon line by as much. In our tests in GaN, this method's emission peaks were 0.15 to 0.9 eV too low.", "These further numbers aren't settled. A state at a charge of +2 isn't counted, since some of the charge is in a band. If it is counted, then by r²SCAN's own states, at +3, +2, +1, 0 and −1, the metastable (+3/+2) lies 0.45 eV above the valence-band top. A carrier in a wide orbital is counted from its band edge there, and moves with it from r²SCAN to HSE06. The energy of so spread a hole depends on the cell. At its one k-point, the perfect crystal's highest filled level lies 0.07 eV below the valence-band top.", "No growth is in equilibrium with so unstable a crystal. Its own atoms' chemical potentials are on average 0.07 eV higher than those that are used, and one element's may be many times that, which would shift the formation energies, but not the levels.", "The level (+3/+1) lies inside r²SCAN's own valence band, and would leave the gap if it moved with that edge to HSE06's. The level (+3/+1) lies so near the valence-band top that the charge +3 may not be stable. By this method, the last hole at a charge of +3 is bound hardly more deeply, if at all, than one that traps itself in the perfect crystal, which gains 0.62 eV with its self-interaction avoided. So it may belong or pass to the host, and that charge may not be stable. Each charge's spin was chosen at a k-point that splits degenerate levels, and in PBEsol unless another came close there, so a higher one may be the true one. Only the nearest neighbours are listed, so longer bonds may be left out. HSE06 often makes so wide a gap too narrow, by a few tenths of an eV or, in the widest, by over 2 eV, so levels may lie further from one edge or both than is given, and one just inside the true gap may be missed. The edges' error also passes into the formation energies of charged states, and of those with a shallow or localised carrier."]}, "run_times": {"this_property": ["Our DFT code, r²SCAN single point (6 atoms, 160 k-points): 4 s on 4 vCPUs (Intel Xeon 6975P-C).", "Our DFT code, HSE06 single point with band energies (6 atoms, 100 k-points, bands at 8 k-points): 19 s on 16 vCPUs (AMD EPYC).", "Our DFT code, r²SCAN single point with band energies (6 atoms, 300 k-points, bands at 4 k-points): 3 s on 4 vCPUs (AMD EPYC 9R45).", "Our DFT code, r²SCAN DFPT Γ-point phonons, permittivity and Born charges with their ground state (6 atoms, 160 k-points, further k-points of its own for the field's response): 13 s on 4 vCPUs (Intel Xeon 6975P-C).", "pydefect, finite-size charge corrections, 23 runs: 2 to 3 s each on 4 vCPUs (AMD EPYC), summing to 60 s.", "Its runs, timed or not, include those on the perfect crystal, and any on an element, but not those behind its hull of competing phases."]}}